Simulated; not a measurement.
{"formula": "TaNb6Pt", "space_group": "Amm2", "property": "optical response and colour of a metal", "method": {"name": "r²SCAN", "program": "dft", "known_error": "In our tests on 21 metals, its reflectance near 633 nm missed the measured one by 4 percentage points in the median, but by 19 to 28 in copper, TiN and AuAl₂, and in an earlier test by 38 in VN."}, "notes": ["The spectrum is that of independent particles, without local fields or spin–orbit coupling. The free electrons' damping isn't calculated, but taken as 0.1 eV. The transitions between bands are smeared by 0.1 eV, and their lifetimes, which would smooth peaks and dips, are left out.", "A reflectance is a flat surface's at normal incidence, and the colour is that of its mirror reflection in daylight. They and ε are means over polarisations. The film is free-standing and has that mean ε, and the sunlight is AM1.5G. The sphere is far smaller than the wavelength, and a value for a range is a mean over photon energy.", "The lowest plasmon is taken as the first energy at which ε₁ rises through zero with an ε₂ under 2, or under 5 if that zero is sharp. The strongest peak of energy loss can lie far higher. Over 8 eV ε₁ often grazes zero, so the plasmon can be many eV wide, and another zero could have counted. Its energy hasn't been tested against measurement."], "caution": "The crystal's structure or ground state is in some doubt; see the notes after the results.", "values": {"unscreened_plasma_energy_of_free_electrons_eV": 5.0, "least_unscreened_plasma_energy_over_polarisations_eV": 4.45, "polarisation_of_plasmon_and_onset": "along c", "lowest_plasmon_eV": 13.19, "interband_onset_eV": null, "reflectance_percent": {"450 nm": 56, "550 nm": 65, "633 nm": 68, "650 nm": 68}, "permittivity_at_633_nm": {"ε1": -12, "ε2": 27}, "interband_ε2": {"0.5 eV": 129, "0.75 eV": 105, "1 eV": 86, "1.25 eV": 57, "1.5 eV": 40, "2 eV": 26, "3 eV": 16, "5 eV": 15}, "plasmonic_quality_−ε1/ε2_at_633_nm": 0.47, "colour_CIELAB": {"L*": 85, "a*": -1, "b*": 7, "C*": 7}, "sunlight_absorbed_by_an_opaque_piece_percent": 30, "daylight_through_a_10_nm_film_percent": 17, "width_of_hyperbolic_range_eV": 0.0, "absorption_of_a_small_sphere_in_water_um2_per_um3": {"400 to 700 nm": 13, "700 to 1350 nm": 2.6}, "mean_interband_ε2_from_800_to_2500_nm": 81}, "structure": {"cell": {"a": 4.551, "b": 9.388, "c": 6.537}, "sites": [["Ta", "2a", 0, 0, 0], ["Nb", "2a", 0, 0, 0.4883], ["Nb", "2b", 0.5, 0, 0.2465], ["Nb", "4d", 0, 0.2488, 0.7442], ["Nb", "4e", 0.5, 0.2487, 0.9953], ["Pt", "2b", 0.5, 0, 0.7463]], "relaxed_in": "r²SCAN", "starting_structure": "a calculated one from the Alexandria database"}, "ground_state": {"method": "r²SCAN", "program": "dft", "energy_above_hull_meV_per_atom": 27, "magnetic_order": "none"}, "notes_on_the_results": {"notes": ["The free electrons' plasma energy is 5.00 eV (5.0 along a, 4.5 along b and 5.5 along c). The plasmon is given for light polarised along c, where the crystal conducts best. With the transitions between bands, the lowest plasmon lies at 13.19 eV, where that polarisation's ε₁ rises through zero and ε₂, with the free electrons' part, is 1.8.", "For light polarised along c, the ε₂ of the transitions between bands is already over 1 at 0.3 eV, the lowest energy that is looked at, so no onset is given. A clear window, in which it stays under 1 just above the plasmon, is looked for only where the plasmon lies under 5 eV.", "At 633 nm, depending on the polarisation, it reflects 66% along a, 68% along b and 70% along c, a contrast of 4 points.", "The absorption of a small sphere of it in water has no strong, clear peak between 0.5 and 5 eV, but rises to 34 μm² per μm³ by 5 eV. The sphere's plasmon needs ε₁ near −3.5 and a small ε₂.", "From 3.86 eV to 4.31 eV, ε₁ is negative for one polarisation and positive for another. But to count as hyperbolic it has to be larger in size than ε₂ in both, and no such range is 0.05 eV wide. Within that stretch it comes nearest at 4.12 eV, where ε is −2.0 + 16i along a, 1.3 + 15i along b and −0.60 + 16i along c.", "The remaining notes are on the crystal's structure and ground state.", "Another structure of this formula, one from Alexandria in space group Pm-3, lies 7 meV per atom below the crystal."]}, "run_times": {"this_property": ["r²SCAN single point with independent-particle optics (8 atoms, 420 k-points, 210-point k-mesh for the optics, 138 bands, k·p interpolation between the k-points): 2.1 min on 4 vCPUs (AMD EPYC)."]}}